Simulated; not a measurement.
{"series": "exchange with a surface group, as the crystal changes (reaction: GeH₄(g) + H* → GeH₃* + H₂(g); face: (001)-2×1; cover of the other sites: H)", "what_changes": "the crystal", "about": "These values are gathered from the members' own records, and the series may have further members that aren't given here. A pair of members is compared in the methods that have both. The methods disagree on it if two put it in opposite orders, each by more than any stated margin, and it's otherwise too close to tell if one is within that margin. Signs are counted likewise. A percentage is null where the mean size is within the margin. Agreement between methods doesn't show that they're right.", "quantities": [{"quantity": "the barrier from the lowest earlier minimum on the surface to the saddle, in eV", "methods_and_checks": [{"for": ["Ge, at a surface Ge atom"], "about": "Plane-wave PAW DFT on slabs in the DFT code, with no zero-point terms. A learned potential proposed the structures, r²SCAN+rVV10 converged them, and any other method is a single point on those. This sort of step hasn't been checked against measurements. Where 17 of our saddles' energies from the gas were set against experiments, mostly for small molecules on silicon and metals, r²SCAN+rVV10 was off by 0.38 eV on average (70% of their mean size), and too low in 16. On the same structures the error was 0.30 eV (55%) in rev-vdW-DF2, 0.28 eV (51%) in RPBE. RPBE has no dispersion term, so can put a state that dispersion binds, as it does a large adsorbed molecule, far too high. The methods' agreement is therefore also counted without it."}, {"for": ["Si, at a surface Si atom"], "about": "Plane-wave PAW DFT on slabs in the DFT code, with no zero-point terms. A learned potential proposed the structures, r²SCAN+rVV10 converged them, and any other method is a single point on those. This sort of step hasn't been checked against measurements. Where 17 of our saddles' energies from the gas were set against experiments, mostly for small molecules on silicon and metals, r²SCAN+rVV10 was off by 0.38 eV on average (70% of their mean size), and too low in 16. On the same structures the error was 0.30 eV (55%) in rev-vdW-DF2, 0.28 eV (51%) in RPBE. RPBE has no dispersion term, so can put a state that dispersion binds, as it does a large adsorbed molecule, far too high. The methods' agreement is therefore also counted without it. A value “on a cluster” is a hybrid's on the slab, corrected to the named method on a cluster that is cut from it, and so isn't independent of that hybrid's."}], "members": [{"member": "Ge, at a surface Ge atom", "note": "Its own record lists a doubt.", "r²SCAN+rVV10": 2.08, "HSE06-D3(BJ)": 2.15, "rev-vdW-DF2": 1.93, "RPBE": 2.0, "ωB97M-V": 2.26}, {"member": "Si, at a surface Si atom", "r²SCAN+rVV10": 2.08, "CCSD(T) on a cluster": 2.24, "HSE06-D3(BJ)": 2.16, "rev-vdW-DF2": 1.94, "RPBE": 1.99, "ωB97M-V": 2.27}], "agreement": {"margin": 0.03, "all methods but RPBE and CCSD(T) on a cluster": {"on_each_member's_sign": {"agree": 2, "disagree": 0}, "on_each_pair's_order": {"agree": 0, "disagree": 0, "too_close_to_tell": 1}}, "all methods": {"on_each_member's_sign": {"agree": 2, "disagree": 0}, "on_each_pair's_order": {"agree": 0, "disagree": 0, "too_close_to_tell": 1}}, "HSE06-D3(BJ) against r²SCAN+rVV10": {"on_each_member's_sign": {"agree": 2, "disagree": 0}, "on_each_pair's_order": {"agree": 0, "disagree": 0, "too_close_to_tell": 1}, "mean_difference": 0.075, "mean_absolute_difference_as_percent_of_the_mean_size": 3.6, "mean_absolute_difference_in_changes_between_members_as_percent_of_their_mean_size": null}, "rev-vdW-DF2 against r²SCAN+rVV10": {"on_each_member's_sign": {"agree": 2, "disagree": 0}, "on_each_pair's_order": {"agree": 0, "disagree": 0, "too_close_to_tell": 1}, "mean_difference": -0.145, "mean_absolute_difference_as_percent_of_the_mean_size": 7.0, "mean_absolute_difference_in_changes_between_members_as_percent_of_their_mean_size": null}, "ωB97M-V against r²SCAN+rVV10": {"on_each_member's_sign": {"agree": 2, "disagree": 0}, "on_each_pair's_order": {"agree": 0, "disagree": 0, "too_close_to_tell": 1}, "mean_difference": 0.185, "mean_absolute_difference_as_percent_of_the_mean_size": 8.9, "mean_absolute_difference_in_changes_between_members_as_percent_of_their_mean_size": null}, "RPBE against r²SCAN+rVV10": {"on_each_member's_sign": {"agree": 2, "disagree": 0}, "on_each_pair's_order": {"agree": 0, "disagree": 0, "too_close_to_tell": 1}, "mean_difference": -0.085, "mean_absolute_difference_as_percent_of_the_mean_size": 4.1, "mean_absolute_difference_in_changes_between_members_as_percent_of_their_mean_size": null}}}, {"quantity": "the largest rise on the whole way from the reactants to the products, any desorption included, in eV", "methods_and_checks": [{"for": ["Ge, at a surface Ge atom"], "about": "Plane-wave PAW DFT on slabs in the DFT code, with no zero-point terms. A learned potential proposed the structures, r²SCAN+rVV10 converged them, and any other method is a single point on those. This sort of step hasn't been checked against measurements. Where 17 of our saddles' energies from the gas were set against experiments, mostly for small molecules on silicon and metals, r²SCAN+rVV10 was off by 0.38 eV on average (70% of their mean size), and too low in 16. On the same structures the error was 0.30 eV (55%) in rev-vdW-DF2, 0.28 eV (51%) in RPBE. RPBE has no dispersion term, so can put a state that dispersion binds, as it does a large adsorbed molecule, far too high. The methods' agreement is therefore also counted without it."}, {"for": ["Si, at a surface Si atom"], "about": "Plane-wave PAW DFT on slabs in the DFT code, with no zero-point terms. A learned potential proposed the structures, r²SCAN+rVV10 converged them, and any other method is a single point on those. This sort of step hasn't been checked against measurements. Where 17 of our saddles' energies from the gas were set against experiments, mostly for small molecules on silicon and metals, r²SCAN+rVV10 was off by 0.38 eV on average (70% of their mean size), and too low in 16. On the same structures the error was 0.30 eV (55%) in rev-vdW-DF2, 0.28 eV (51%) in RPBE. RPBE has no dispersion term, so can put a state that dispersion binds, as it does a large adsorbed molecule, far too high. The methods' agreement is therefore also counted without it. A value “on a cluster” is a hybrid's on the slab, corrected to the named method on a cluster that is cut from it, and so isn't independent of that hybrid's."}], "members": [{"member": "Ge, at a surface Ge atom", "note": "Its own record lists a doubt.", "r²SCAN+rVV10": 2.08, "HSE06-D3(BJ)": 2.15, "rev-vdW-DF2": 1.93, "RPBE": 2.18, "ωB97M-V": 2.26}, {"member": "Si, at a surface Si atom", "r²SCAN+rVV10": 2.08, "CCSD(T) on a cluster": 2.24, "HSE06-D3(BJ)": 2.16, "rev-vdW-DF2": 1.94, "RPBE": 2.17, "ωB97M-V": 2.27}], "agreement": {"margin": 0.03, "all methods but RPBE and CCSD(T) on a cluster": {"on_each_member's_sign": {"agree": 2, "disagree": 0}, "on_each_pair's_order": {"agree": 0, "disagree": 0, "too_close_to_tell": 1}}, "all methods": {"on_each_member's_sign": {"agree": 2, "disagree": 0}, "on_each_pair's_order": {"agree": 0, "disagree": 0, "too_close_to_tell": 1}}, "HSE06-D3(BJ) against r²SCAN+rVV10": {"on_each_member's_sign": {"agree": 2, "disagree": 0}, "on_each_pair's_order": {"agree": 0, "disagree": 0, "too_close_to_tell": 1}, "mean_difference": 0.075, "mean_absolute_difference_as_percent_of_the_mean_size": 3.6, "mean_absolute_difference_in_changes_between_members_as_percent_of_their_mean_size": null}, "rev-vdW-DF2 against r²SCAN+rVV10": {"on_each_member's_sign": {"agree": 2, "disagree": 0}, "on_each_pair's_order": {"agree": 0, "disagree": 0, "too_close_to_tell": 1}, "mean_difference": -0.145, "mean_absolute_difference_as_percent_of_the_mean_size": 7.0, "mean_absolute_difference_in_changes_between_members_as_percent_of_their_mean_size": null}, "ωB97M-V against r²SCAN+rVV10": {"on_each_member's_sign": {"agree": 2, "disagree": 0}, "on_each_pair's_order": {"agree": 0, "disagree": 0, "too_close_to_tell": 1}, "mean_difference": 0.185, "mean_absolute_difference_as_percent_of_the_mean_size": 8.9, "mean_absolute_difference_in_changes_between_members_as_percent_of_their_mean_size": null}, "RPBE against r²SCAN+rVV10": {"on_each_member's_sign": {"agree": 2, "disagree": 0}, "on_each_pair's_order": {"agree": 0, "disagree": 0, "too_close_to_tell": 1}, "mean_difference": 0.095, "mean_absolute_difference_as_percent_of_the_mean_size": 4.6, "mean_absolute_difference_in_changes_between_members_as_percent_of_their_mean_size": null}}}, {"quantity": "the saddle's energy from the gas, in eV", "methods_and_checks": [{"for": ["Ge, at a surface Ge atom"], "about": "Plane-wave PAW DFT on slabs in the DFT code, with no zero-point terms. A learned potential proposed the structures, r²SCAN+rVV10 converged them, and any other method is a single point on those. This sort of step hasn't been checked against measurements. Where 17 of our saddles' energies from the gas were set against experiments, mostly for small molecules on silicon and metals, r²SCAN+rVV10 was off by 0.38 eV on average (70% of their mean size), and too low in 16. On the same structures the error was 0.30 eV (55%) in rev-vdW-DF2, 0.28 eV (51%) in RPBE. RPBE has no dispersion term, so can put a state that dispersion binds, as it does a large adsorbed molecule, far too high. The methods' agreement is therefore also counted without it."}, {"for": ["Si, at a surface Si atom"], "about": "Plane-wave PAW DFT on slabs in the DFT code, with no zero-point terms. A learned potential proposed the structures, r²SCAN+rVV10 converged them, and any other method is a single point on those. This sort of step hasn't been checked against measurements. Where 17 of our saddles' energies from the gas were set against experiments, mostly for small molecules on silicon and metals, r²SCAN+rVV10 was off by 0.38 eV on average (70% of their mean size), and too low in 16. On the same structures the error was 0.30 eV (55%) in rev-vdW-DF2, 0.28 eV (51%) in RPBE. RPBE has no dispersion term, so can put a state that dispersion binds, as it does a large adsorbed molecule, far too high. The methods' agreement is therefore also counted without it. A value “on a cluster” is a hybrid's on the slab, corrected to the named method on a cluster that is cut from it, and so isn't independent of that hybrid's."}], "members": [{"member": "Ge, at a surface Ge atom", "note": "Its own record lists a doubt.", "r²SCAN+rVV10": 1.87, "HSE06-D3(BJ)": 1.83, "rev-vdW-DF2": 1.74, "RPBE": 2.18, "ωB97M-V": 1.97}, {"member": "Si, at a surface Si atom", "r²SCAN+rVV10": 1.89, "CCSD(T) on a cluster": 1.98, "HSE06-D3(BJ)": 1.86, "rev-vdW-DF2": 1.74, "RPBE": 2.17, "ωB97M-V": 2.0}], "agreement": {"margin": 0.03, "all methods but RPBE and CCSD(T) on a cluster": {"on_each_member's_sign": {"agree": 2, "disagree": 0}, "on_each_pair's_order": {"agree": 0, "disagree": 0, "too_close_to_tell": 1}}, "all methods": {"on_each_member's_sign": {"agree": 2, "disagree": 0}, "on_each_pair's_order": {"agree": 0, "disagree": 0, "too_close_to_tell": 1}}, "HSE06-D3(BJ) against r²SCAN+rVV10": {"on_each_member's_sign": {"agree": 2, "disagree": 0}, "on_each_pair's_order": {"agree": 0, "disagree": 0, "too_close_to_tell": 1}, "mean_difference": -0.035, "mean_absolute_difference_as_percent_of_the_mean_size": 1.9, "mean_absolute_difference_in_changes_between_members_as_percent_of_their_mean_size": null}, "rev-vdW-DF2 against r²SCAN+rVV10": {"on_each_member's_sign": {"agree": 2, "disagree": 0}, "on_each_pair's_order": {"agree": 0, "disagree": 0, "too_close_to_tell": 1}, "mean_difference": -0.14, "mean_absolute_difference_as_percent_of_the_mean_size": 7.4, "mean_absolute_difference_in_changes_between_members_as_percent_of_their_mean_size": null}, "ωB97M-V against r²SCAN+rVV10": {"on_each_member's_sign": {"agree": 2, "disagree": 0}, "on_each_pair's_order": {"agree": 0, "disagree": 0, "too_close_to_tell": 1}, "mean_difference": 0.105, "mean_absolute_difference_as_percent_of_the_mean_size": 5.6, "mean_absolute_difference_in_changes_between_members_as_percent_of_their_mean_size": null}, "RPBE against r²SCAN+rVV10": {"on_each_member's_sign": {"agree": 2, "disagree": 0}, "on_each_pair's_order": {"agree": 0, "disagree": 0, "too_close_to_tell": 1}, "mean_difference": 0.295, "mean_absolute_difference_as_percent_of_the_mean_size": 15.7, "mean_absolute_difference_in_changes_between_members_as_percent_of_their_mean_size": null}}}, {"quantity": "the adsorption energy, in eV", "methods_and_checks": [{"for": ["Ge, at a surface Ge atom"], "about": "Plane-wave PAW DFT on slabs in the DFT code, with no zero-point terms. A learned potential proposed the structures, r²SCAN+rVV10 converged them, and any other method is a single point on those. This sort of step hasn't been checked against measurements. Where 17 of our saddles' energies from the gas were set against experiments, mostly for small molecules on silicon and metals, r²SCAN+rVV10 was off by 0.38 eV on average (70% of their mean size), and too low in 16. On the same structures the error was 0.30 eV (55%) in rev-vdW-DF2, 0.28 eV (51%) in RPBE. RPBE has no dispersion term, so can put a state that dispersion binds, as it does a large adsorbed molecule, far too high. The methods' agreement is therefore also counted without it."}, {"for": ["Si, at a surface Si atom"], "about": "Plane-wave PAW DFT on slabs in the DFT code, with no zero-point terms. A learned potential proposed the structures, r²SCAN+rVV10 converged them, and any other method is a single point on those. This sort of step hasn't been checked against measurements. Where 17 of our saddles' energies from the gas were set against experiments, mostly for small molecules on silicon and metals, r²SCAN+rVV10 was off by 0.38 eV on average (70% of their mean size), and too low in 16. On the same structures the error was 0.30 eV (55%) in rev-vdW-DF2, 0.28 eV (51%) in RPBE. RPBE has no dispersion term, so can put a state that dispersion binds, as it does a large adsorbed molecule, far too high. The methods' agreement is therefore also counted without it. A value “on a cluster” is a hybrid's on the slab, corrected to the named method on a cluster that is cut from it, and so isn't independent of that hybrid's."}], "members": [{"member": "Ge, at a surface Ge atom", "note": "Its own record lists a doubt.", "r²SCAN+rVV10": -0.21, "HSE06-D3(BJ)": -0.32, "rev-vdW-DF2": -0.19, "RPBE": 0.18, "ωB97M-V": -0.28}, {"member": "Si, at a surface Si atom", "r²SCAN+rVV10": -0.19, "CCSD(T) on a cluster": -0.26, "HSE06-D3(BJ)": -0.3, "rev-vdW-DF2": -0.19, "RPBE": 0.18, "ωB97M-V": -0.27}], "agreement": {"margin": 0.03, "all methods but RPBE and CCSD(T) on a cluster": {"on_each_member's_sign": {"agree": 2, "disagree": 0}, "on_each_pair's_order": {"agree": 0, "disagree": 0, "too_close_to_tell": 1}}, "all methods": {"on_each_member's_sign": {"agree": 0, "disagree": 2}, "on_each_pair's_order": {"agree": 0, "disagree": 0, "too_close_to_tell": 1}}, "HSE06-D3(BJ) against r²SCAN+rVV10": {"on_each_member's_sign": {"agree": 2, "disagree": 0}, "on_each_pair's_order": {"agree": 0, "disagree": 0, "too_close_to_tell": 1}, "mean_difference": -0.11, "mean_absolute_difference_as_percent_of_the_mean_size": 55.0, "mean_absolute_difference_in_changes_between_members_as_percent_of_their_mean_size": null}, "rev-vdW-DF2 against r²SCAN+rVV10": {"on_each_member's_sign": {"agree": 2, "disagree": 0}, "on_each_pair's_order": {"agree": 0, "disagree": 0, "too_close_to_tell": 1}, "mean_difference": 0.01, "mean_absolute_difference_as_percent_of_the_mean_size": 5.0, "mean_absolute_difference_in_changes_between_members_as_percent_of_their_mean_size": null}, "ωB97M-V against r²SCAN+rVV10": {"on_each_member's_sign": {"agree": 2, "disagree": 0}, "on_each_pair's_order": {"agree": 0, "disagree": 0, "too_close_to_tell": 1}, "mean_difference": -0.075, "mean_absolute_difference_as_percent_of_the_mean_size": 37.5, "mean_absolute_difference_in_changes_between_members_as_percent_of_their_mean_size": null}, "RPBE against r²SCAN+rVV10": {"on_each_member's_sign": {"agree": 0, "disagree": 2}, "on_each_pair's_order": {"agree": 0, "disagree": 0, "too_close_to_tell": 1}, "mean_difference": 0.38, "mean_absolute_difference_as_percent_of_the_mean_size": 190.0, "mean_absolute_difference_in_changes_between_members_as_percent_of_their_mean_size": null}}}, {"quantity": "the reaction energy, in eV", "methods_and_checks": [{"for": ["Ge, at a surface Ge atom"], "about": "Plane-wave PAW DFT on slabs in the DFT code, with no zero-point terms. A learned potential proposed the structures, r²SCAN+rVV10 converged them, and any other method is a single point on those. This sort of step hasn't been checked against measurements. Where 17 of our saddles' energies from the gas were set against experiments, mostly for small molecules on silicon and metals, r²SCAN+rVV10 was off by 0.38 eV on average (70% of their mean size), and too low in 16. On the same structures the error was 0.30 eV (55%) in rev-vdW-DF2, 0.28 eV (51%) in RPBE. RPBE has no dispersion term, so can put a state that dispersion binds, as it does a large adsorbed molecule, far too high. The methods' agreement is therefore also counted without it."}, {"for": ["Si, at a surface Si atom"], "about": "Plane-wave PAW DFT on slabs in the DFT code, with no zero-point terms. A learned potential proposed the structures, r²SCAN+rVV10 converged them, and any other method is a single point on those. This sort of step hasn't been checked against measurements. Where 17 of our saddles' energies from the gas were set against experiments, mostly for small molecules on silicon and metals, r²SCAN+rVV10 was off by 0.38 eV on average (70% of their mean size), and too low in 16. On the same structures the error was 0.30 eV (55%) in rev-vdW-DF2, 0.28 eV (51%) in RPBE. RPBE has no dispersion term, so can put a state that dispersion binds, as it does a large adsorbed molecule, far too high. The methods' agreement is therefore also counted without it. A value “on a cluster” is a hybrid's on the slab, corrected to the named method on a cluster that is cut from it, and so isn't independent of that hybrid's."}], "members": [{"member": "Ge, at a surface Ge atom", "note": "Its own record lists a doubt.", "r²SCAN+rVV10": -0.43, "HSE06-D3(BJ)": -0.53, "rev-vdW-DF2": -0.47, "RPBE": -0.24, "ωB97M-V": -0.39}, {"member": "Si, at a surface Si atom", "r²SCAN+rVV10": -0.3, "CCSD(T) on a cluster": -0.29, "HSE06-D3(BJ)": -0.41, "rev-vdW-DF2": -0.34, "RPBE": -0.09, "ωB97M-V": -0.25}], "agreement": {"margin": 0.03, "all methods but RPBE and CCSD(T) on a cluster": {"on_each_member's_sign": {"agree": 2, "disagree": 0}, "on_each_pair's_order": {"agree": 1, "disagree": 0}}, "all methods": {"on_each_member's_sign": {"agree": 2, "disagree": 0}, "on_each_pair's_order": {"agree": 1, "disagree": 0}}, "HSE06-D3(BJ) against r²SCAN+rVV10": {"on_each_member's_sign": {"agree": 2, "disagree": 0}, "on_each_pair's_order": {"agree": 1, "disagree": 0}, "mean_difference": -0.105, "mean_absolute_difference_as_percent_of_the_mean_size": 28.8, "mean_absolute_difference_in_changes_between_members_as_percent_of_their_mean_size": 7.7}, "rev-vdW-DF2 against r²SCAN+rVV10": {"on_each_member's_sign": {"agree": 2, "disagree": 0}, "on_each_pair's_order": {"agree": 1, "disagree": 0}, "mean_difference": -0.04, "mean_absolute_difference_as_percent_of_the_mean_size": 11.0, "mean_absolute_difference_in_changes_between_members_as_percent_of_their_mean_size": 0.0}, "ωB97M-V against r²SCAN+rVV10": {"on_each_member's_sign": {"agree": 2, "disagree": 0}, "on_each_pair's_order": {"agree": 1, "disagree": 0}, "mean_difference": 0.045, "mean_absolute_difference_as_percent_of_the_mean_size": 12.3, "mean_absolute_difference_in_changes_between_members_as_percent_of_their_mean_size": 7.7}, "RPBE against r²SCAN+rVV10": {"on_each_member's_sign": {"agree": 2, "disagree": 0}, "on_each_pair's_order": {"agree": 1, "disagree": 0}, "mean_difference": 0.2, "mean_absolute_difference_as_percent_of_the_mean_size": 54.8, "mean_absolute_difference_in_changes_between_members_as_percent_of_their_mean_size": 15.4}}}]}